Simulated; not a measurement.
{"formula": "CoGaRhO4", "space_group": "P4_122", "property": "band gap", "method": {"name": "HSE06, without phonons or spin–orbit coupling", "program": "dft", "known_error": "In our tests on 44 magnetic insulators of 3d metals, HSE06 missed the measured gap, mostly an edge of absorption, by 0.7 eV on average, and was usually too wide."}, "notes": ["Whether the gap is direct is judged in the zone of the magnetic cell, which is twice as large as the crystal's primitive cell and folds its bands.", "Excitations within a partly filled d shell can absorb light far below this gap.", "The remaining notes are on the crystal's structure and ground state.", "r²SCAN+U can choose the wrong magnetic order, or give one to a crystal that really has none."], "caution": "Some of these results are doubtful; see the notes after them.", "values": {"band_gap_eV": 2.73, "gap_type": "direct", "least_direct_gap_eV": 2.73, "sizes_of_the_largest_moments_within_atomic_spheres_μB": {"Co": 2.62}}, "structure": {"cell": {"a": 5.941, "c": 8.427}, "sites": [["Co", "4a", 0, 0.2416, 0], ["Ga", "4c", 0.2531, 0.2531, 0.375], ["Rh", "4b", 0.5, 0.2456, 0], ["O", "8d", 0.004, 0.2554, 0.7509], ["O", "8d", 0.2539, 0.4901, 0.993]], "relaxed_in": "r²SCAN+U (U = 2.3 eV on Co)", "starting_structure": "a calculated one from the Open Quantum Materials Database"}, "ground_state": {"method": "r²SCAN+U", "program": "dft", "energy_above_hull_meV_per_atom": 33, "band_gap_eV": 1.52, "magnetic_order": "antiferromagnetic"}, "notes_on_the_results": {"notes": ["Those differ slightly, which adds to the error of any difference between the runs, and can by itself fail a check.", "HSE06 was started in more than one way, since it can stay in whichever state of an open shell it begins with.", "The run that is given began from a filling of the orbitals that a search in PBEsol+U had found, with a U on the d or f orbitals in its semilocal first stage alone.", "It ends 1.2 meV per atom below the state that HSE06 reaches from r²SCAN+U's moments alone, on the same structure, though in another build of the DFT code.", "Another state of the electrons lies only 1.2 meV per atom above this one in HSE06, and has a gap of about 2.9 eV, so the result hangs on a very small difference in energy."]}, "run_times": {"this_property": ["HSE06 single point with band energies (56 atoms, 8 k-points, bands at 3 k-points, spin-polarised): 2.6 min on 32 vCPUs (Intel Xeon).", "PBEsol+U single point (56 atoms, 4 k-points, spin-polarised): 75 s on 4 vCPUs (Intel Xeon).", "PBEsol+U single point (56 atoms, 4 k-points, spin-polarised): 17 s on 16 vCPUs (Intel Xeon).", "PBEsol+U search for the lowest filling of the orbitals (56 atoms, 4 k-points, spin-polarised, light settings): 3.9 min on 16 vCPUs (Intel Xeon).", "HSE06 single point with band energies (56 atoms, 8 k-points, bands at 3 k-points, spin-polarised): 5.2 min on 32 vCPUs (Intel Xeon).", "Together these used 5.4 vCPU-hours."]}}